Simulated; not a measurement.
{"formula": "TiTaAu4", "space_group": "P4/mmm", "property": "a calculation that gave no result", "of": {"calculation": "magnetocrystalline anisotropy", "settings": {"functional": "r2SCAN", "self-consistent": false}}, "method": {"name": "magnetocrystalline anisotropy, for the crystal as relaxed in r²SCAN", "program": "dft"}, "notes": ["The remaining notes are on the crystal's structure and ground state.", "r²SCAN can give a metal moments that are too large, or that the real one lacks, and can choose the wrong order."], "caution": "The crystal's structure or ground state is in some doubt; see the notes after the results.", "structure": {"cell": {"a": 2.964, "c": 11.8}, "sites": [["Ti", "1a", 0, 0, 0], ["Ta", "1d", 0.5, 0.5, 0.5], ["Au", "2g", 0, 0, 0.3361], ["Au", "2h", 0.5, 0.5, 0.1567]], "relaxed_in": "r²SCAN", "starting_structure": "a calculated one from the Alexandria database"}, "ground_state": {"method": "r²SCAN", "program": "dft", "energy_above_hull_meV_per_atom": 69, "magnetic_order": "ferromagnetic", "kind_of_order_is_decided_in_this_method": false}, "notes_on_the_results": {"notes": ["The anisotropy is not settled, since the spins' response to spin–orbit coupling could not be solved.", "The remaining notes are on the crystal's structure and ground state.", "The magnetic order is undecided, since the lowest states are too close to rank with confidence."]}, "run_times": {"this_calculation": ["r²SCAN single point with force-theorem magnetic anisotropy, stopped by an error (6 atoms, 400 k-points, spin-polarised): 34 s on 16 vCPUs (Intel Xeon)."]}}